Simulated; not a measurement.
{"formula": "ThMgSn", "space_group": "I4/mmm", "property": "Bader charges", "method": {"name": "r²SCAN, with Bader's analysis of the density", "program": "our DFT code", "known_error": "In our tests on over 100 crystals, our DFT code's and VASP's mean charges of an element differed by 0.01 e in the median, and by about 0.3 e at most, in perchlorates, where our DFT code's match a calculation with all the electrons."}, "notes": ["A Bader charge is not an oxidation state: in a salt it's usually smaller, and in an alloy it also counts how the atoms share the space.", "Our own script averages the atoms' charges, and gives any maximum of the density on a bond between two like atoms of a non-metal or metalloid to those atoms.", "Electrons between the atoms, as in an electride, count as an atom's unless the density has a maximum there.", "The values leave out spin–orbit coupling."], "values": {"mean_charges_e": {"Th": 1.27, "Mg": 1.18, "Sn": -2.45}, "mean_basin_volumes_Å3": {"Th": 28.9, "Mg": 10.4, "Sn": 42.3}}, "structure": {"cell": {"a": 4.47, "c": 16.334}, "sites": [["Th", "4e", 0, 0, 0.1715], ["Mg", "4c", 0, 0.5, 0], ["Sn", "4e", 0, 0, 0.371]], "relaxed_in": "r²SCAN", "starting_structure": "a calculated one from the Alexandria database"}, "ground_state": {"method": "r²SCAN", "program": "our DFT code", "energy_above_hull_meV_per_atom": 0, "magnetic_order": "none"}, "run_times": {"this_property": ["Our DFT code, r²SCAN single point with Bader charges (6 atoms, 512 k-points): 29 s on 4 vCPUs (Intel Xeon)."]}}